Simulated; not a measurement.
{"material": "ZrO2 with Ce on 12.5% of the cation sites, stress-free", "series": ["Fluorite oxides with 4 Ce on cation sites, in a cell of 32 formula units, stress-free: the host changes", "ZrO2 with 4 X on cation sites, in a cell of 32 formula units, stress-free: the element X changes", "ZrO2 with n Ce on cation sites, in a cell of 32 formula units, stress-free: the number n changes", "ZrO2 with 4 Ce on cation sites, in a cell of 32 formula units, stress-free: the dopants' arrangement changes"], "method": "Plane-wave PAW DFT in our DFT code, with static nuclei, in a neutral periodic cell of 32 formula units, Zr28Ce4O64. Structures were searched with the learned potential PET-MAD, which also proposed the steps, and relaxed on r²SCAN+rVV10's forces at the k-point (¼, ¼, ¼). Values in r²SCAN, PBEsol and LDA are each relaxed again in that functional, on its own lattice, and HSE06's are single points on the r²SCAN+rVV10 structures. Energies, gaps and charges are taken on four k-points that include Γ, after a search for lower electronic states, which also tries spin in the main method, and in the others if the gap is narrow. A gap is between the last filled and the first empty level there, a defect's included. The smooth cutoff is centred at 570 eV, or 510 eV in HSE06. The cell's edges are free and its angles held, but for the monoclinic phase's own. The polar phase's long axis is a, its polar and spacer layers alternate along b, and its polar axis is c. Space groups are those of the pure oxides. Each phase was tested for a plateau by relaxing its atoms further, towards 0.001 eV/Å, and then its cell if they moved, and any fall of over 0.5 meV per formula unit was kept. The cations are in one fixed quasi-random arrangement. Coordinations are Hoppe's effective ones, with their weighted bond lengths. The search for the tetragonal phase leans against forms in which Hf and Zr lose their eighth bond, and of two searches for a sevenfold phase, one that keeps it whole is preferred to one that half collapses. Two cells' levels are lined up by the mean electrostatic potential at their O atoms. There is no vibrational, surface or interface energy.", "known_errors": ["The checks against measurements give mean differences, for r²SCAN+rVV10 unless another method is named. Our marks were set beforehand. A value's is in brackets, and changes between compositions or stresses have to be within 50% of their size, with 80% going the right way.", "The polar phase's lattice constants, against measured ones of HfO2 with Ce, Y or Zr and of ZrO2: 0.6% off on 16 values (mark 1%). This met our marks.", "The HSE06 gap, against a film of Hf0.5Zr0.5O2: 6% too high on 1 value (mark 10%). This met our marks.", "The tetragonal phase's energy over the monoclinic's at 0 K, against the heats of that change in hot HfO2 and ZrO2: 28% too high on 2 values (mark 30%); the change is 98% off. This missed our marks.", "Whether the dopants with which one lab found a high remanent polarisation (Y, La, Sr, Ba, Nd, Sm and Er) favour polar over monoclinic HfO2, at 6.25%, more than those with a low one (Al, Ga, In, Mg, Co and Ni): 42 of 42 pairs go the right way. This met our marks. The order within either group wasn't tested.", "Which way HfO2's phases move with more Y, Sr, Ba, Mg or Ce, against experiment: 5 of 6 go the right way. This met our marks. The wrong one is Mg's.", "Other dopants weren't checked, nor the effects of vacancies or strain.", "VASP's r²SCAN+rVV10 differs by 6% on 23 energies (of 36 meV per formula unit on average).", "In undoped crystals, on 33 energies (of 47 meV per formula unit on average), the differences from the RPA are 6% for r²SCAN+rVV10, 33% for r²SCAN, 13% for PBEsol, 35% for LDA and 50% for HSE06.", "A doped cell's stress-free phases are searched twice, the second time harder. So a lower form may remain.", "Another quasi-random arrangement of the dopants changed 84 energies between phases by 24% on average, and 28 meV per formula unit at most."], "energy_over_the_polar_phase_meV_per_formula_unit": {"monoclinic (P2₁/c)": {"r²SCAN+rVV10": -7.3, "r²SCAN": -25.3, "PBEsol": -27.6, "LDA": -11.8, "HSE06": -42.7, "methods_agree_on_the_sign": "yes"}, "antipolar orthorhombic (Pbca)": {"r²SCAN+rVV10": -4.6, "r²SCAN": -0.6, "PBEsol": -1.9, "LDA": -3.4, "HSE06": 1.9, "methods_agree_on_the_sign": "too close to tell"}, "tetragonal (P4₂/nmc)": {"r²SCAN+rVV10": 7.2, "r²SCAN": 13.2, "PBEsol": 4.1, "LDA": -16.1, "HSE06": 14.8, "methods_agree_on_the_sign": "no"}}, "lowest_of_these": {"r²SCAN+rVV10": "monoclinic", "r²SCAN": "monoclinic", "PBEsol": "monoclinic", "LDA": "tetragonal", "HSE06": "monoclinic"}, "r²SCAN+rVV10_over_the_polar_phase_in_two_other_quasi_random_arrangements_searched_once_meV_per_formula_unit": [{"monoclinic": -5.1, "antipolar": -6.6, "tetragonal": 5.3}, {"monoclinic": -9.9, "antipolar": -5.9, "tetragonal": 3.5}], "changes": {"from": "ZrO2, stress-free", "the monoclinic (P2₁/c) phase's energy over the polar phase's, in meV per formula unit": {"r²SCAN+rVV10": 26.9, "r²SCAN": 25.1, "PBEsol": 25.1, "LDA": 27.7, "HSE06": 20.0, "methods_agree_on_the_sign": "yes"}, "the antipolar orthorhombic (Pbca) phase's energy over the polar phase's, in meV per formula unit": {"r²SCAN+rVV10": 9.2, "r²SCAN": 9.4, "PBEsol": 9.3, "LDA": 9.8, "HSE06": 9.3, "methods_agree_on_the_sign": "yes"}, "the tetragonal (P4₂/nmc) phase's energy over the polar phase's, in meV per formula unit": {"r²SCAN+rVV10": -19.6, "r²SCAN": -17.2, "PBEsol": -21.9, "LDA": -26.2, "HSE06": -16.9, "methods_agree_on_the_sign": "yes"}, "the polar phase's gap, in eV": {"r²SCAN+rVV10": -2.1, "r²SCAN": -2.13, "PBEsol": -1.84, "LDA": -1.82, "HSE06": -1.65, "methods_agree_on_the_sign": "yes"}, "the polar phase's last filled and first empty levels, in eV": {"HSE06": [0.02, -1.63]}}, "phases": {"polar orthorhombic (Pca2₁)": {"search": "PET-MAD relaxed 51 starts, of which 51 kept this phase, and r²SCAN+rVV10 refined 2.", "r²SCAN+rVV10": {"a_b_c_A": [5.307, 5.112, 5.141], "volume_per_cation_site_A3": 34.87, "by_element": {"Ce": {"coordination": 6.8, "bond_A": 2.272, "bader_charge_e": 2.41}, "Zr": {"coordination": 6.7, "bond_A": 2.15, "bader_charge_e": 2.69}, "O": {"coordination": 3.4, "bond_A": 2.16, "bader_charge_e": -1.33}}, "mean_anion_shifts_from_fluorite_A": {"tetragonal_along_a": 0.345, "polar_along_c": 0.264, "antipolar_along_c": 0.263}, "rms_shift_from_the_pure_phase_A": 0.1}, "r²SCAN": {"a_b_c_A": [5.323, 5.123, 5.155]}, "PBEsol": {"a_b_c_A": [5.29, 5.102, 5.129]}, "LDA": {"a_b_c_A": [5.243, 5.068, 5.092]}, "gap_eV": {"r²SCAN+rVV10": 2.3, "r²SCAN": 2.27, "PBEsol": 2.03, "LDA": 2.08, "HSE06": 3.87}}, "monoclinic (P2₁/c)": {"search": "PET-MAD relaxed 51 starts, of which 51 kept this phase, and r²SCAN+rVV10 refined 2.", "r²SCAN+rVV10": {"a_b_c_A": [5.391, 5.206, 5.225], "angles_deg": [90.0, 90.0, 99.0], "volume_per_cation_site_A3": 36.21, "by_element": {"Ce": {"coordination": 6.6, "bond_A": 2.257, "bader_charge_e": 2.41}, "Zr": {"coordination": 6.7, "bond_A": 2.145, "bader_charge_e": 2.68}, "O": {"coordination": 3.4, "bond_A": 2.158, "bader_charge_e": -1.32}}}, "r²SCAN": {"a_b_c_A": [5.404, 5.22, 5.239], "angles_deg": [90.0, 90.0, 99.2]}, "PBEsol": {"a_b_c_A": [5.357, 5.194, 5.236], "angles_deg": [90.0, 90.0, 99.4]}, "LDA": {"a_b_c_A": [5.291, 5.15, 5.213], "angles_deg": [90.0, 90.0, 99.3]}, "gap_eV": {"r²SCAN+rVV10": 2.39, "r²SCAN": 2.37, "PBEsol": 2.13, "LDA": 2.2, "HSE06": 3.95}, "last_filled_and_first_empty_levels'_shifts_from_the_polar_phase_eV": {"HSE06": [-0.03, 0.05]}}, "antipolar orthorhombic (Pbca)": {"search": "PET-MAD relaxed 51 starts, of which 51 kept this phase, and r²SCAN+rVV10 refined 2.", "r²SCAN+rVV10": {"a_b_c_A": [5.295, 5.09, 5.136], "volume_per_cation_site_A3": 34.6, "by_element": {"Ce": {"coordination": 6.8, "bond_A": 2.269, "bader_charge_e": 2.41}, "Zr": {"coordination": 6.8, "bond_A": 2.154, "bader_charge_e": 2.69}, "O": {"coordination": 3.4, "bond_A": 2.163, "bader_charge_e": -1.33}}}, "r²SCAN": {"a_b_c_A": [5.305, 5.103, 5.151]}, "PBEsol": {"a_b_c_A": [5.28, 5.08, 5.124]}, "LDA": {"a_b_c_A": [5.241, 5.046, 5.085]}, "gap_eV": {"r²SCAN+rVV10": 2.42, "r²SCAN": 2.37, "PBEsol": 2.13, "LDA": 2.19, "HSE06": 3.98}, "last_filled_and_first_empty_levels'_shifts_from_the_polar_phase_eV": {"HSE06": [-0.11, 0.0]}}, "tetragonal (P4₂/nmc)": {"search": "PET-MAD relaxed 51 starts, of which 51 kept this phase, and r²SCAN+rVV10 refined 2.", "r²SCAN+rVV10": {"a_b_c_A": [5.231, 5.125, 5.127], "volume_per_cation_site_A3": 34.37, "by_element": {"Ce": {"coordination": 7.5, "bond_A": 2.295, "bader_charge_e": 2.41}, "Zr": {"coordination": 6.7, "bond_A": 2.162, "bader_charge_e": 2.7}, "O": {"coordination": 3.4, "bond_A": 2.177, "bader_charge_e": -1.33}}, "rms_shift_from_the_pure_phase_A": 0.08, "share_of_Hf_and_Zr_with_eight_bonds_of_those_that_vacancies_allow": 1}, "r²SCAN": {"a_b_c_A": [5.26, 5.137, 5.139]}, "PBEsol": {"a_b_c_A": [5.201, 5.111, 5.115]}, "LDA": {"a_b_c_A": [5.131, 5.073, 5.079]}, "gap_eV": {"r²SCAN+rVV10": 2.62, "r²SCAN": 2.56, "PBEsol": 2.33, "LDA": 2.41, "HSE06": 4.13}, "last_filled_and_first_empty_levels'_shifts_from_the_polar_phase_eV": {"HSE06": [-0.17, 0.09]}}, "non-polar orthorhombic (Pbcn)": {"search": "PET-MAD relaxed 27 starts, of which 0 kept this phase, and r²SCAN+rVV10 refined 2.", "not_found": "In r²SCAN+rVV10 it relaxed to a structure nearer to the tetragonal phase. It ended 0.08 Å rms from the pure tetragonal phase, with 0 atoms over 0.7 Å from its sites, and 4% of the way to the polar phase. That end lies at +7.2 meV per formula unit from the polar phase."}}, "r²SCAN+rVV10_structure_of_the_polar_phase": {"cell_A": [[10.613, 0.0, 0.0], [0.0, 10.225, 0.0], [0.0, 0.0, 10.282]], "fractional_positions": {"Ce": "0.0100 0.0007 0.0051; 0.2407 0.5009 0.2550; 0.5097 0.5026 0.5060; 0.4915 0.7528 0.7583", "Zr": "0.0139 0.0086 0.4983; 0.9834 0.2442 0.2518; 0.9844 0.2439 0.7502; 0.0155 0.5089 0.9971; 0.0130 0.5094 0.5035; 0.9836 0.7377 0.2511; 0.9846 0.7415 0.7459; 0.2364 0.0078 0.2518; 0.2309 0.0118 0.7475; 0.2643 0.2387 0.9934; 0.2639 0.2379 0.4997; 0.2337 0.5105 0.7496; 0.2643 0.7398 0.0043; 0.2634 0.7485 0.5024; 0.5180 0.0103 0.9997; 0.5162 0.0132 0.4944; 0.4842 0.2376 0.2421; 0.4850 0.2385 0.7505; 0.5145 0.5035 0.0013; 0.4873 0.7460 0.2507; 0.7354 0.0089 0.2495; 0.7364 0.0122 0.7452; 0.7652 0.2452 0.0009; 0.7679 0.2420 0.4978; 0.7341 0.5098 0.2489; 0.7391 0.5056 0.7521; 0.7641 0.7371 0.9983; 0.7653 0.7437 0.4979", "O": "0.1380 0.1436 0.1277; 0.1147 0.1453 0.3756; 0.1329 0.1454 0.6243; 0.1188 0.1480 0.8709; 0.0641 0.4048 0.1727; 0.1752 0.4065 0.4418; 0.0671 0.4114 0.6835; 0.1831 0.4086 0.9283; 0.1279 0.6484 0.1229; 0.1113 0.6459 0.3804; 0.1332 0.6459 0.6261; 0.1142 0.6419 0.8735; 0.0719 0.9063 0.1937; 0.1835 0.9152 0.4345; 0.0645 0.9108 0.6778; 0.1840 0.9025 0.9216; 0.3853 0.1013 0.1217; 0.3663 0.1077 0.3722; 0.3844 0.1116 0.6209; 0.3661 0.1043 0.8710; 0.3231 0.3336 0.1623; 0.4150 0.3446 0.4041; 0.3251 0.3486 0.6684; 0.4325 0.3387 0.9242; 0.3923 0.6130 0.1243; 0.3651 0.6233 0.3773; 0.3738 0.6126 0.6295; 0.3628 0.6043 0.8814; 0.3159 0.8404 0.1839; 0.4340 0.8480 0.4288; 0.3156 0.8520 0.6738; 0.4272 0.8447 0.9438; 0.6349 0.1422 0.1225; 0.6151 0.1454 0.3714; 0.6363 0.1509 0.6226; 0.6149 0.1413 0.8738; 0.5666 0.4078 0.1770; 0.6831 0.4038 0.4226; 0.5734 0.4059 0.6922; 0.6837 0.4069 0.9319; 0.6365 0.6433 0.1269; 0.6203 0.6504 0.3734; 0.6441 0.6401 0.6272; 0.6203 0.6340 0.8822; 0.5716 0.9097 0.1762; 0.6838 0.9112 0.4242; 0.5710 0.9231 0.6689; 0.6753 0.8991 0.9153; 0.8796 0.1151 0.1313; 0.8655 0.1071 0.3764; 0.8857 0.1088 0.6247; 0.8589 0.1134 0.8722; 0.8169 0.3450 0.1781; 0.9320 0.3436 0.4265; 0.8214 0.3445 0.6730; 0.9323 0.3419 0.9268; 0.8831 0.6070 0.1247; 0.8648 0.6072 0.3750; 0.8859 0.6093 0.6252; 0.8665 0.6026 0.8753; 0.8246 0.8497 0.1665; 0.9311 0.8426 0.4263; 0.8167 0.8445 0.6736; 0.9254 0.8323 0.9186"}}, "run_times": ["one phase's search with PET-MAD, and its r²SCAN+rVV10 relaxations in our DFT code, 15 runs (96 atoms): 180 to 486 s each on 4 vCPUs (AMD EPYC).", "one phase's search with PET-MAD, and its r²SCAN+rVV10 relaxations in our DFT code, 5 runs (96 atoms): 150 to 387 s each on 8 vCPUs (AMD EPYC).", "tighter r²SCAN+rVV10 relaxations of the phases in our DFT code, 12 runs (96 atoms): 43 to 73 s each on 8 vCPUs (AMD EPYC).", "r²SCAN+rVV10 single points in our DFT code, with a search for lower electronic states and Bader charges (96 atoms): 1,034 s on 8 vCPUs (AMD EPYC).", "the phases, bands and saddle relaxed again in r²SCAN, in our DFT code, with steps from PET-MAD (96 atoms): 1,846 s on 4 vCPUs (AMD EPYC).", "tighter r²SCAN relaxations of the phases in our DFT code (96 atoms): 249 s on 8 vCPUs (AMD EPYC).", "r²SCAN single points in our DFT code, with a search for lower electronic states (96 atoms): 518 s on 8 vCPUs (AMD EPYC).", "the phases, bands and saddle relaxed again in PBEsol, in our DFT code, with steps from PET-MAD (96 atoms): 1,367 s on 4 vCPUs (AMD EPYC).", "tighter PBEsol relaxations of the phases in our DFT code (96 atoms): 141 s on 8 vCPUs (AMD EPYC).", "PBEsol single points in our DFT code, with a search for lower electronic states (96 atoms): 351 s on 8 vCPUs (AMD EPYC).", "the phases, bands and saddle relaxed again in LDA, in our DFT code, with steps from PET-MAD (96 atoms): 1,827 s on 4 vCPUs (AMD EPYC).", "tighter LDA relaxations of the phases in our DFT code (96 atoms): 138 s on 8 vCPUs (AMD EPYC).", "LDA single points in our DFT code, with a search for lower electronic states (96 atoms): 250 s on 8 vCPUs (AMD EPYC).", "HSE06 single points in our DFT code, with a search for lower electronic states (96 atoms): 98 s on one H200.", "r²SCAN+rVV10 single points in our DFT code, with a search for lower electronic states, 2 runs (96 atoms): 142 to 201 s each on 8 vCPUs (AMD EPYC)."]}